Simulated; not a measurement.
{"step": "SiCl2N(CH3)2* → N(CH3)2* + SiCl2*", "face": "C54-TiSi₂(131)", "about": "Part of a network of reactions for the thermal atomic layer deposition of TiSi2 on itself. The slab was cut from the crystal at rev-vdW-DF2's lattice (a = 4.805, b = 8.267, c = 8.541 Å), and is 7.5 Å thick, with its lowest 50% of atoms held and Si and Ti outermost. In rev-vdW-DF2 its surface energy is 10% above that of the lowest face that was tried, (111), at chemical potentials midway between those of the film's equilibria with its two neighbouring solids. In rev-vdW-DF2's tests of this slab with Cl, CO and an adatom, a finer k-mesh than the energies' moved an energy of adsorption by up to 0.01 eV (0.8%), a wider cell (where the site was the same) by 0.008 eV (0.5%), and more held layers by 0.01 eV (0.7%), where the percentages are of those energies' mean size. By rev-vdW-DF2's static energies this ending would take up more Si even at the film's Si-poor limit, so a lone fragment here binds to a face that would probably be partly covered. The film is taken to be this form of the crystal, though it may grow in another, or be amorphous.", "method": "Plane-wave PAW DFT in our DFT code. rev-vdW-DF2 made the structures and vibrations, from starts that learned potentials proposed, and r²SCAN+rVV10, optB88-vdW and RPBE are single points on those structures. optB88-vdW is close kin to rev-vdW-DF2, so their agreement shows little, and RPBE has no dispersion, so it binds large fragments too weakly. A star marks what is adsorbed. Each fragment is alone in its cell on a clean face, where a film that grows is crowded and rough. Energies are electronic, with no zero-point energy unless they say so. The slab is Ti24Si48, with its lowest 36 atoms held, in a cell of 1.11 nm² by 25 Å, with a dipole correction. Its k-mesh is 2×2 shifted for structures and 3×3 shifted for energies, which are extrapolated from a Gaussian smearing of 0.2 eV. Each energy had a search for lower electronic states. rev-vdW-DF2's also tested for a magnet, and the other methods have spin only where it found one. Wavenumbers are with the slab held still, so by the reduced mass the stretch of a bond to one of its atoms is too low, by up to about half where that atom is much the lighter. Reactants and products are each at their lowest found, and apart, from runs that aren't among those timed here. Atoms count as bonded within 1.22 times the sum of their covalent radii plus 0.1 Å, and hollows of different stacking aren't told apart.", "search": "The learned potential PET-MAD began 18 scans and 40 guesses with the bonds half made, and refined the lowest, which it also tried at 24 other places. Another learned potential climbed from 32 copies of the lowest tops. DFT tried 3 of the lowest paths, and a lower one may exist. Moves between sites and conformers are taken to be faster than the step. One calculator jumped between all these structures, which is the likely cause of any warning on its trajectory's energy.", "known_errors": ["Against 15 barriers of small molecules on Ru, Rh, Ir and NiAl, derived from measurements (three are those of functionals that match molecular beams, one of them RPBE), the mean absolute error was 0.41 eV (46% of the mean size) in rev-vdW-DF2, 0.50 (55%) in r²SCAN+rVV10, 0.35 (39%) in optB88-vdW and 0.16 (18%) in RPBE. On average rev-vdW-DF2 put the 7 from the gas 0.56 eV (77%) too low, the 5 splittings on the surface 0.29 eV (31%) too low and the 3 recombinations 0.28 eV (22%) too high. In rev-vdW-DF2, 29 differences between them of over 0.2 eV (0.87 on average) were 58% off, and 86% had the right sign. So rev-vdW-DF2 missed our pass mark (0.2 eV and 25%, with differences under 50% off and 85% right in sign). RPBE met it. Trends between faces are barely tested. No measured case had a halogen, a precursor or a large ligand, or was on Mo or a silicide.", "A random 162 steps were searched again on PET-MAD alone, about three times as hard and from another seed. In rev-vdW-DF2 its top was over 0.1 eV lower (about 14% of a typical barrier) in 24, and that much higher in 11. Only 10 of the lower ones were converged saddles that lead to the products, and those were at most 0.5 eV lower.", "As a test of the program alone, VASP made r²SCAN+rVV10 single points on the same structures for 1099 steps of smaller fragments without spin. Its barriers differed from our DFT code's by a mean 0.004 eV (0.6% of their mean size), and by at most 0.03."], "outcome": "The top is a saddle that was converged on DFT's forces, with a negative curvature along its mode. DFT relaxations from its two sides gave the structures before and after it. Those could stop at 0.05 eV/Å, so either may be a shelf and no true minimum.", "top_above_the_reactants_eV": {"rev-vdW-DF2": 1.0, "r²SCAN+rVV10": 1.06, "optB88-vdW": 1.0, "RPBE": 0.98, "range": "0.08 eV, 8% of their mean size (0.06 eV without RPBE)"}, "reaction_energy_eV": {"rev-vdW-DF2": -0.47, "r²SCAN+rVV10": -0.57, "optB88-vdW": -0.44, "RPBE": -0.62, "range": "0.18 eV, 34% of their mean size (0.13 eV without RPBE)", "signs": "agree"}, "rates": {"about": "By transition-state theory, at kT/h over the highest in free energy of the top and the two sides, with no tunnelling, diffusion or count of equivalent paths. Where two fragments meet, a constant is per site, and is to be multiplied by both coverages. The adsorbate's atoms vibrate harmonically on a rigid slab, with imaginary modes and those under 50 cm⁻¹ raised to that, which understates the entropy of what is loosely bound.", "°C": [200, 300, 400], "forward": {"rev-vdW-DF2_zero_point_change_to_the_top_eV": -0.08, "rev-vdW-DF2_prefactor_over_the_top_at_300_°C_per_s": "1.5e+13", "log10_rate_constant_per_s": {"rev-vdW-DF2": [3.3, 5.1, 6.3], "r²SCAN+rVV10": [2.7, 4.6, 5.9], "optB88-vdW": [3.4, 5.1, 6.3], "RPBE": [3.6, 5.3, 6.5], "range": [0.9, 0.7, 0.6], "range_without_RPBE": [0.7, 0.5, 0.4]}}, "backward": {"rev-vdW-DF2_zero_point_change_to_the_top_eV": -0.01, "rev-vdW-DF2_prefactor_over_the_top_at_300_°C_per_s": "5.9e+11", "log10_rate_constant_per_s": {"rev-vdW-DF2": [-3.8, -1.1, 0.8], "r²SCAN+rVV10": [-5.4, -2.4, -0.3], "optB88-vdW": [-3.4, -0.8, 1.1], "RPBE": [-5.1, -2.2, -0.1], "range": [2.0, 1.6, 1.4], "range_without_RPBE": [2.0, 1.6, 1.4]}}}, "in_rev-vdW-DF2": {"apart": {"SiCl2N(CH3)2*": "N to 1 Ti; Si to 2 Ti; Cl to 1 Ti", "N(CH3)2*": "N to 1 Ti", "SiCl2*": "Cl to 1 Ti (×2); Si to 3 Si and 2 Ti"}, "along_the_path": {"before": {"eV_against_the_top_on_the_structures_mesh": -0.62, "parting_N5–Si10_Å": 1.89, "bonded": "N to 1 Si; Si to 1 Si and 1 Ti; Cl to 1 Ti"}, "top": {"eV_against_the_top_on_the_structures_mesh": 0.0, "parting_N5–Si10_Å": 3.0, "bonded": "C to 1 Ti; N to 1 Si; Si to 1 Si and 2 Ti; Cl to 1 Ti"}, "after": {"eV_against_the_top_on_the_structures_mesh": -0.49, "parting_N5–Si10_Å": 4.25, "bonded": "C to 1 Ti; H to 1 Ti; N to 1 Si and 1 Ti; Si to 1 Si and 2 Ti; Cl to 1 Ti"}}, "at_the_top": {"bonds_to_the_slab_Å": {"C1–Ti(s)": [2.61], "N5–Si(s)": [1.83], "Si10–Ti(s)": [2.38, 3.12], "Si10–Si(s)": [2.58], "Cl11–Ti(s)": [2.45]}, "own_bonds_Å": {"C1–N5": 1.45, "N5–C6": 1.46, "Si10–Cl11": 2.32, "Si10–Cl12": 2.09}, "bader_charge_e": -1.21, "bader_charges_e": {"C1": 0.26, "N5": -1.33, "C6": 0.32, "Si10": 0.94, "Cl11": -0.69, "Cl12": -0.73}, "work_function_eV": {"clean": 4.38, "with_it": 4.24}, "d_band_centre_of_the_bonded_atoms_when_clean_eV": 1.04, "largest_move_of_a_slab_atom_Å": 0.25, "wavenumbers_cm-1": "55i 52 63 70 94 112 128 158 192 199 206 247 273 288 303 382 499 518 892 1023 1053 1100 1134 1196 1335 1398 1419 1427 1442 1445 2593 2731 2864 2938 2962 2980", "structure_Å": "C1 0.00 0.00 2.34; H2 -0.09 0.15 3.43; H3 -0.11 1.03 1.90; H4 -0.88 -0.65 2.06; N5 1.29 -0.56 1.97; C6 1.71 -1.66 2.82; H7 1.04 -2.54 2.76; H8 2.72 -1.99 2.52; H9 1.75 -1.33 3.87; Si10 3.77 1.08 1.62; Cl11 2.69 2.97 2.43; Cl12 4.67 0.56 3.43; Ti(s) -1.05 0.34 -0.03; Si(s) 1.43 -0.67 0.15; Ti(s) 3.63 0.57 -0.70; Ti(s) 2.65 3.53 0.04; Si(s) 5.29 2.38 -0.02"}}, "run_times": ["a search for a fragment's poses with the learned potential PET-MAD (84 atoms): 774 s on 16 vCPUs (AMD EPYC).", "a search for a step's saddles with the learned potential PET-MAD (84 atoms): 1,706 s on 16 vCPUs (AMD EPYC).", "rev-vdW-DF2 search for a saddle and its ends in our DFT code, with the learned potential PET-MAD choosing the steps, 2 runs (84 atoms): 363 to 881 s each on 16 vCPUs (AMD EPYC).", "rev-vdW-DF2 relaxation of a slab in our DFT code (72 atoms): 31 s on 16 vCPUs (AMD EPYC).", "rev-vdW-DF2 single point on a slab in our DFT code, with a search for lower electronic states, 3 runs (72 to 84 atoms): 14 to 344 s each on 16 vCPUs (AMD EPYC, Intel Xeon).", "r²SCAN+rVV10 single point on a slab in our DFT code, with a search for lower electronic states, 2 runs (72 to 84 atoms): 104 to 299 s each on 16 vCPUs (AMD EPYC, Intel Xeon).", "optB88-vdW single point on a slab in our DFT code, with a search for lower electronic states, 2 runs (72 to 84 atoms): 31 to 55 s each on 16 vCPUs (AMD EPYC).", "RPBE single point on a slab in our DFT code, with a search for lower electronic states, 2 runs (72 to 84 atoms): 24 to 40 s each on 16 vCPUs (AMD EPYC, Intel Xeon).", "searches for saddles and their ends with a learned potential, and not DFT (84 atoms): 20 s on one shared H100.", "rev-vdW-DF2 force constants of an adsorbate by finite differences in our DFT code, 2 runs (84 atoms): 378 to 411 s each on 16 vCPUs (AMD EPYC)."]}